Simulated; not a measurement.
{"material": "amorphous Hf₂La₂O₇ on Si", "family": "amorphous insulators on silicon, germanium and other cubic channels", "design": {"channel": "Si", "host": "Hf", "guest": "La", "share": 0.5, "nitrogen": 0}, "what": "band alignment of amorphous Hf₂La₂O₇ and Si(001), as the mean of 10 stacks", "method": "A stack is periodic, with two abrupt interfaces on Si(001), and has no native oxide, interlayer, hydrogen or fixed charge. The insulator has just enough extra anions to take the electrons of the faces' cut bonds. The insulator was melted and quenched between the faces by the learned potential PET-MAD, with every mass set to 25 u, under restraints that keep the channel whole, its back bonds free of anions, the anions apart and the film unpolarised. Then r²SCAN relaxed it for up to about eight steps at one k-point, with the channel's inner planes held, and lined up the two sides by the potentials at their atoms. The insulator's edges are medians over 6 cells of the glass alone, which PET-MAD quenched and r²SCAN relaxed. They are from PBE0 with 1/ε∞ of exact exchange, in one snapshot of PET-MAD's zero-point and 300 K vibrations. The channel's edges are HSE06's at r²SCAN's lattice, with the valence edge raised as spin–orbit coupling raises r²SCAN's. The code is our DFT code, but for the channel's lattice and spin–orbit shift and the glass's ε∞, which are VASP's. The optical permittivity is from r²SCAN in VASP.", "check_against_measurements": {"summary": "This method failed its check, against internal photoemission from one group on 12 channels and photoemission from seven groups on silicon. Between channels, a change in the insulator's conduction edge over the channel's valence edge was 0.68 eV off (root mean square), where 0.5 was allowed and predicting no change gives 0.70. A change of insulator was 0.69 eV off for electrons, against 0.64, and 0.87 for holes, against 0.92. Without silica, both were about twice as far off as predicting no change. Against internal photoemission, the conduction edges of insulators other than silica lay 0.5 eV too low on silicon, on average, and 0.5 eV too high on germanium. Barriers for holes were 0.7 eV too high on average, and Al₂O₃'s and HfO₂'s on silicon 0.9 to 2.3 eV too high. Nine of the alloy channels weren't compared, SiGe among them. The channel's gap, which the barrier for electrons subtracts, is unchecked, as are the density, the permittivity and the bonds.", "properties": {}}, "caveats": ["The potential feels no long-range field, and it sets where the ions near the interface end up, and so the interface's dipole. Melting eight pairs again in r²SCAN moved their mean barriers by up to 0.7 eV, and the standard errors leave that out.", "A stack has a gap if r²SCAN gives it over 0.3 eV at its one k-point. The others are averaged in, and the mean is unsound if they are the majority.", "By our own rule, a cell is partly crystallised if its cations' strongest Bragg peak is over half a perfect crystal's. Glassy ones have 0.15 to 0.4 of it, and some lie between.", "The hybrid's gaps of these glasses can miss those of real films by about 2 eV either way. Silica's is 9.9 eV against a measured 8.9 (Afanas'ev and Stesmans, 2000)."], "against_photoemission": "This very pair wasn't compared. In the check's Al₂Hf₂O₇ on Si, the insulator's conduction edge over the channel's valence edge is 0.76 eV below one group's measured value, and the barrier for holes is 1.77 eV above one group's measured value. In the check's AlLaO₃ on Si, the insulator's conduction edge over the channel's valence edge is within 0.1 eV of one group's measured value, and the barrier for holes is 0.36 eV above what follows from that group's gap of the insulator. In the check's HfO₂ on Si, the insulator's conduction edge over the channel's valence edge is 0.65 eV below the median of 3 series of measurements (whose values span 0.1 eV), and the barrier for holes is 1.12 eV above the median of 6 series of measurements (whose values span 0.6 eV). In the check's Hf₀.₇Si₀.₃O₂ on Si, the insulator's conduction edge over the channel's valence edge is 0.37 eV below the median of 2 series of measurements (whose values span 0.5 eV), and the barrier for holes is 1.20 eV above the median of 2 series of measurements (whose values span 0.6 eV). In the check's Hf₀.₉Si₀.₁O₂ on Si, the insulator's conduction edge over the channel's valence edge is 0.25 eV below one group's measured value, and the barrier for holes is 0.63 eV above one group's measured value. In the check's LaLuO₃ on Si, the insulator's conduction edge over the channel's valence edge is 0.12 eV below one group's measured value, and the barrier for holes is 0.21 eV above what follows from that group's gap of the insulator. In the check's LaScO₃ on Si, the insulator's conduction edge over the channel's valence edge is 0.18 eV below one group's measured value, and the barrier for holes is within 0.1 eV of what follows from that group's gap of the insulator. This design may miss by another amount.", "percent_of_stacks_with_a_gap": 90.0, "channel_gap_ev": 1.117, "values": {"electron_barrier_ev": 1.692, "hole_barrier_ev": 2.958, "insulator_gap_ev": 5.767, "density_g_cm3": 7.391, "optical_permittivity": 4.081}, "standard_errors_of_sampling": {"electron_barrier_ev": 0.086, "hole_barrier_ev": 0.071, "insulator_gap_ev": 0.07, "density_g_cm3": 0.074, "optical_permittivity": 0.04}, "standard_deviation_between_stacks_ev": 0.156, "with_the_glass_edges_from": {"r2scan": {"electron_barrier_ev": 1.084, "hole_barrier_ev": 2.029}, "hse06": {"electron_barrier_ev": 1.454, "hole_barrier_ev": 2.722}, "dielectric_dependent_pbe0_at_rest": {"electron_barrier_ev": 1.797, "hole_barrier_ev": 3.078}}, "partly_crystallised_but_counted_with_the_rest": {"stacks": "1 of 10", "cells_of_the_glass": "1 of 6"}, "definitions": "The barrier for holes is the channel's valence edge less the insulator's, and that for electrons is the insulator's conduction edge less the channel's. By our own rule, the glass's valence edge passes over one filled level for every 20 anions, which in oxides usually puts it 0.2 to 0.7 eV under the highest, and with nitrogen can put it further. Its conduction edge passes over up to as many empty levels that are spread over fewer than ten atoms.", "run_times": ["r²SCAN and HSE06 on the channel's crystal in our DFT code (8 atoms): 26 s on 16 vCPUs (Intel Xeon).", "melt, quench and vibrations of the glass with PET-MAD, 6 runs (99 atoms): 818 to 2,254 s each on 4 vCPUs (AMD EPYC, Intel Xeon).", "r²SCAN relaxation of the glass in our DFT code, 6 runs (99 atoms): 129 to 934 s each on 16 vCPUs (AMD EPYC, Intel Xeon).", "levels of the glass in our DFT code, once with HSE06 and twice with dielectric-dependent PBE0, 6 runs (99 atoms): 466 to 1,230 s each on 16 vCPUs (AMD EPYC, Intel Xeon).", "melt and quench of the insulator on the channel with PET-MAD, 10 runs (214 atoms): 467 to 1,202 s each on 16 vCPUs (AMD EPYC, Intel Xeon).", "r²SCAN relaxation of the stack in our DFT code, 10 runs (214 atoms): 199 to 460 s each on 16 vCPUs (AMD EPYC, Intel Xeon)."]}